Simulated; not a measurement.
{"formula": "Cs2SnI4", "space_group": "I4/mmm", "property": "refractive index and optical absorption", "method": {"name": "r²SCAN+rVV10 by independent particles, moved to HSE06's gap, without excitons, local fields, phonons or spin–orbit coupling", "program": "dft", "known_error": "In our tests on 54 crystals with direct gaps over 1.2 eV, it missed the refractive index measured below the gap by 3% on average, while Abbe numbers were about a quarter too high, and absorption near the edge was often only half the measured."}, "notes": ["If p, d or f levels of I form a band edge, spin–orbit coupling mixes them, which can shrink the spread between polarisations.", "The onsets share the error of HSE06's gap. In our tests on 31 oxides and halides of Zn, Cd, Ga, In, Ge, Sn or Sb, HSE06's gap was nearly always narrower than the measured one, by 0.55 eV on average.", "If this is a halide perovskite, its gap with the coupling is far too narrow: in our tests by 0.5 eV with germanium, and in static cubic cells by 1.1 to 2.1 with tin and 1.5 with lead.", "Coordinates of k are in the reciprocal axes of the conventional cell.", "The remaining notes are on the crystal's structure and ground state.", "With spin–orbit coupling a gap in r²SCAN+rVV10 is usually too narrow, so it needn't be nearer the real one than the gap without."], "caution": "Some of these results are doubtful; see the notes after them.", "values": {"refractive_index_at_long_wavelengths": 2.38, "electronic_permittivity": 5.65, "refractive_index_at_589_nm": 2.41, "refractive_index_at_589_nm_by_polarisation": {"across c": 2.54, "along c": 2.21}, "birefringence_at_long_wavelengths": 0.463, "birefringence_at_589_nm": 0.335, "abbe_number": null, "onset_of_direct_absorption_at_1_per_μm_eV": 1.17, "onset_above_band_gap_eV": 0.0, "onset_of_direct_absorption_at_10_per_μm_eV": 1.82, "direct_absorption_at_589_nm_per_μm": 13, "efficiency_of_an_ideal_solar_cell_0.5_μm_thick_by_direct_absorption_percent": 33.4}, "structure": {"cell": {"a": 6.101, "c": 19.106}, "sites": [["Cs", "4e", 0, 0, 0.3621], ["Sn", "2a", 0, 0, 0], ["I", "4c", 0, 0.5, 0], ["I", "4e", 0, 0, 0.1651]], "relaxed_in": "r²SCAN+rVV10", "starting_structure": "a calculated one from the Open Quantum Materials Database"}, "ground_state": {"method": "r²SCAN+rVV10", "program": "dft", "energy_above_hull_meV_per_atom": 32, "magnetic_order": "none"}, "notes_on_the_results": {"notes": ["Every transition is moved up by 0.24 eV, which makes the least direct gap 1.17 eV, as in HSE06. That is also its band gap.", "The transition across r²SCAN+rVV10's least direct gap, at the zone-boundary point k = (0.5, 0.5, 0), is allowed: its Kane energy 2|p|²/m is 4.32 eV, as a mean over polarisations (6.5 across c and 0.00 along c). Another strong transition lies only 0.07 eV higher, and isn't counted.", "Some polarisation reaches 1 per μm at 1.17 eV, and at 2.56 eV all of them do, a spread of 1.39 eV. By axis, it is first reached at 1.17 eV across c and 2.56 eV along c.", "Up to 8 eV, the mean ε₂, smoothed by 0.1 eV, has 5 peaks, of which the lowest in energy and the most prominent are 3.1 at 1.4 eV, 5.0 at 2.5 eV, 3.9 at 4.7 eV and 4.5 at 6.7 eV.", "Light of 589 nm lies above the direct gap, so the index there is the real part of a complex one, which we haven't tested and which can change fast with the wavelength. The mean index doesn't rise from 656 nm to 486, where it is 2.39 and 1.96, so it has no Abbe number.", "Sunlight (AM1.5G) offers 41.4 mA/cm² above the band gap of 1.17 eV, of which a film 500 nm thick on a mirror, with no reflection at its front, absorbs 41.2. With only the radiative loss of a perfect absorber with that gap, a film's efficiency would be 33.4%.", "Spin–orbit coupling, which is left out, narrows the least direct gap by 0.23 eV, and may move the onsets by as much.", "The remaining notes are on the crystal's structure and ground state.", "At its size, the gap in r²SCAN+rVV10 is typically 20 to 40% too narrow, by our tests, and can be under half the real one."]}, "run_times": {"this_property": ["HSE06 single point with band energies (7 atoms, 75 k-points, bands at 3 k-points): 29 s on 16 vCPUs (Intel Xeon).", "r²SCAN+rVV10 single point with independent-particle optics (7 atoms, 75 k-points, 108 bands, k·p interpolation between the k-points): 70 s on 4 vCPUs (Intel Xeon).", "r²SCAN+rVV10 single point with independent-particle optics (7 atoms, 75 k-points, 1 k-point for the optics, 15 empty bands): 38 s on 4 vCPUs (Intel Xeon).", "Together these used 15 vCPU-minutes."]}}